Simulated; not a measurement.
{"material": "amorphous SiO₂/largely crystalline HfO₂ with an oxide layer of Ti", "family": "dipole layers between amorphous silica and largely crystalline hafnia", "design": {"dopant": "Ti", "codopant": null, "share": 50}, "added_cations_1e14_per_cm2": {"Ti": 7.26}, "method": "Learned potentials made this structure. NEP89 quenched the two films, and PET-MAD relaxed them, and then, with every mass set to 25 u, melted the middle of the stack at 5000 K, held it at 3200 K for 4.5 ps, cooled it to 1400 K in 9 ps and then to 100 K, and relaxed it. r²SCAN at 500 eV (PAW, Γ point, dipole correction) then relaxed it for up to 12 steps, towards 0.12 eV/Å. Atoms tagged 0 stayed where the potentials put them, and those tagged 2 moved as one body. The undoped stacks' and crystalline oxides' values were calculated beforehand in the DFT code, with the same PAW files. A threshold shift is the vacuum step of a blank, which is the same stack with a layer of HfO₂, less this stack's.", "check_against_measurements": "This method missed its check: for six elements, differences between mean shifts were 0.32 V off, where 0.25 was allowed and predicting no change gives 0.44. That supports a large change's direction, and not its size. The other quantities are unchecked. Measured with Ti alone, in other stacks: about +0.25 V for 1 nm of its oxide (Maeng et al., Applied Physics Letters 96, 082905, 2010).", "limits": "There is no silicon channel, gate metal or fixed charge, and the layer was put at the interface by hand. The potentials have no explicit long-range electrostatics. PET-MAD's energies favour large dipoles more than r²SCAN's do, so it probably exaggerates differences between layers. The slab's free faces can set its gap. The melt's height is fixed by an assumed volume for each oxide, which the added thickness mostly repeats.", "note": "This is one small glass. Its step scatters from glass to glass by 0.6 to 1.2 V, depending on the layer, so only the mean of many is a prediction. A state's shares are as the DFT code divides it among the atoms, and another division would give other shares.", "zero_of_the_shifts": "The blank only adds HfO₂ to HfO₂, which should shift nothing, yet its vacuum step lies 0.26 ± 0.05 V from that of the stack with no layer, for an unknown cause. So the zero of these shifts is unsure by about that much, and those from the blank were mostly more negative than the measured ones. This layer's mean shift is negative from the blank and positive from the stack with no layer, so the calculation doesn't show which way it moves a threshold.", "threshold_shift_of_all_cells_V": {"mean": -0.029, "standard_error": 0.062, "cells": 127, "mean_from_the_stack_with_no_layer": 0.234}, "r2SCAN": {"vacuum_step_hafnia_less_silica_eV": -1.417, "slab_gap_eV": 3.02, "highest_filled_state_shares": {"O": 0.94, "Si": 0.0, "Hf": 0.05, "Ti": 0.01}, "lowest_empty_state_shares": {"O": 0.21, "Si": 0.0, "Hf": 0.02, "Ti": 0.77}, "threshold_shift_V": 0.441, "largest_force_left_eV_per_angstrom": 0.074, "dopants": {"Ti": {"effective_coordination_number": 4.48, "oxygen_bond_angstrom": 1.883, "share_of_its_oxygens_on_Si": 0.2, "share_of_its_oxygens_on_Hf": 0.77}}, "Si_O_Si_bridges": 44, "oxygens_on_one_Si": 8, "O_O_bonds": 0}, "structure_from_the_learned_potentials": {"cell_angstrom": [10.5, 10.5, 29.0], "elements": "O O O O O O Si O Si Si Si O O O O O Si Si Si O O O O O O Si Si Si O O O Si O O O O Si O O O O Si O O O O Si Si O O Si Si O O Si O O O O O Si Si Si Si O O O Si O O O Si O O Hf O O Hf O Hf O O O Hf O Hf O O O O Hf O Hf Hf Hf Hf O O O O O O Hf O O O Hf O Hf O O O O Hf O O Hf Hf O O O Hf O O Hf O Hf O O O Hf Hf O O O Hf Hf O O O O Hf O O Ti O Ti O O Ti O Ti O Ti O Ti O O O O Ti O O O O O Ti O", "tags": "101110011011010001010010011000100001011110010000100011110011111001010101211122122221221112212111211211222111121122221212211221122111221221112221111111111111111111111111", "positions_angstrom": [[7.959, 2.278, 10.176], [5.072, 6.774, 6.468], [3.17, 6.283, 10.629], [9.652, 0.829, 11.726], [10.09, 8.365, 12.143], [7.881, 7.636, 6.131], [1.552, 8.604, 6.473], [6.227, 8.668, 10.804], [3.744, 4.989, 9.796], [4.148, 9.952, 6.306], [6.911, 0.432, 13.73], [2.825, 3.65, 9.997], [2.979, 3.093, 6.375], [3.892, 2.772, 12.219], [3.766, 5.393, 8.198], [9.77, 1.144, 8.563], [4.413, 2.364, 6.607], [5.892, 8.432, 12.371], [8.202, 1.289, 8.966], [5.109, 4.569, 10.638], [1.189, 4.68, 7.957], [5.832, 3.13, 6.299], [1.434, 1.913, 11.364], [2.469, 7.542, 7.338], [9.342, 5.638, 5.41], [9.764, 7.385, 10.943], [2.941, 2.344, 10.992], [9.357, 4.074, 5.856], [6.7, 7.83, 8.322], [0.802, 9.751, 7.337], [0.505, 6.84, 10.011], [0.252, 5.694, 8.818], [4.373, 0.968, 5.758], [9.897, 6.681, 7.818], [2.63, 5.498, 5.875], [8.632, 7.969, 9.988], [3.447, 0.871, 8.76], [7.319, 1.461, 12.563], [0.736, 10.094, 10.07], [9.14, 3.414, 12.121], [9.118, 6.035, 11.77], [7.42, 2.819, 6.579], [1.883, 1.278, 8.577], [3.981, 5.285, 12.898], [0.444, 3.66, 5.769], [4.423, 2.023, 8.195], [1.805, 4.212, 6.5], [0.62, 0.262, 8.576], [5.842, 9.858, 13.17], [3.784, 10.035, 7.898], [9.432, 7.019, 6.278], [6.34, 7.835, 6.745], [1.157, 1.206, 16.479], [10.089, 4.565, 9.858], [7.274, 8.727, 9.583], [2.08, 6.992, 13.106], [8.34, 2.939, 5.17], [7.462, 1.465, 7.512], [2.03, 8.577, 15.529], [3.655, 0.992, 10.356], [4.859, 4.087, 12.219], [9.991, 4.623, 11.484], [3.392, 6.629, 12.217], [3.541, 6.37, 6.923], [8.438, 3.956, 7.255], [7.622, 10.286, 9.327], [2.795, 9.296, 5.601], [8.539, 1.992, 11.68], [5.598, 9.187, 6.181], [1.443, 10.167, 12.676], [0.24, 7.899, 5.734], [0.714, 0.454, 11.479], [7.731, 3.099, 21.811], [2.854, 10.156, 17.741], [6.258, 7.285, 16.686], [6.135, 3.839, 13.117], [7.731, 10.1, 21.812], [3.893, 1.345, 22.309], [3.818, 6.179, 17.787], [1.227, 6.594, 23.404], [7.775, 1.347, 23.769], [10.259, 6.596, 22.01], [10.258, 3.096, 22.012], [8.103, 2.925, 18.875], [2.522, 4.845, 23.78], [1.228, 3.094, 23.404], [2.791, 5.703, 15.381], [4.984, 1.007, 17.291], [9.525, 1.623, 20.118], [7.774, 4.847, 23.767], [6.482, 3.094, 23.398], [3.414, 8.36, 20.083], [9.145, 4.845, 22.296], [0.548, 3.182, 19.866], [5.164, 3.194, 19.779], [9.246, 10.074, 19.317], [0.081, 1.345, 23.824], [0.365, 5.146, 16.212], [9.096, 6.316, 18.081], [5.335, 1.344, 23.83], [6.5, 1.415, 14.985], [4.59, 7.968, 15.984], [1.228, 10.094, 23.404], [0.081, 4.846, 23.826], [2.481, 6.598, 21.822], [6.754, 4.49, 19.371], [2.878, 6.43, 19.546], [9.216, 4.573, 20.17], [0.876, 8.576, 13.664], [10.257, 10.094, 22.013], [2.28, 3.486, 16.698], [3.972, 1.291, 20.189], [5.006, 10.095, 22.017], [6.482, 6.594, 23.398], [2.522, 1.348, 23.781], [5.334, 8.344, 23.829], [3.078, 1.729, 17.439], [9.145, 1.345, 22.297], [0.735, 9.938, 19.18], [2.48, 3.099, 21.821], [7.732, 6.598, 21.811], [7.875, 6.341, 19.656], [7.313, 2.889, 16.911], [2.522, 8.347, 23.778], [3.894, 8.344, 22.307], [4.53, 3.269, 15.395], [6.512, 3.634, 15.079], [5.335, 4.844, 23.829], [7.774, 8.346, 23.766], [1.31, 5.08, 19.357], [2.671, 10.24, 19.74], [0.964, 9.693, 16.921], [0.08, 8.343, 23.826], [5.006, 3.094, 22.017], [8.16, 10.1, 14.287], [6.482, 10.093, 23.399], [9.145, 8.344, 22.296], [8.832, 8.272, 20.148], [8.263, 0.832, 18.038], [6.483, 7.221, 18.601], [5.006, 6.594, 22.015], [3.893, 4.844, 22.308], [2.48, 10.101, 21.822], [3.981, 4.923, 20.26], [4.012, 4.535, 16.505], [8.051, 4.926, 14.481], [2.995, 7.246, 16.351], [0.828, 4.825, 12.373], [10.139, 3.377, 18.017], [6.674, 0.952, 16.927], [10.287, 6.64, 14.191], [8.387, 6.455, 13.791], [6.56, 1.889, 19.499], [1.076, 5.305, 14.165], [7.986, 7.418, 15.496], [8.559, 9.139, 15.792], [9.543, 9.193, 17.484], [4.38, 7.879, 12.412], [1.856, 1.923, 19.084], [6.928, 9.526, 16.632], [0.257, 5.789, 17.859], [1.496, 7.283, 17.845], [0.644, 3.476, 14.502], [10.339, 9.466, 15.174], [5.802, 5.324, 16.14], [6.947, 7.372, 13.022], [0.604, 3.113, 16.238], [4.248, 3.396, 18.044]]}, "structure_after_r2SCAN": {"cell_angstrom": [10.5, 10.5, 29.0], "elements": "O O O O O O Si O Si Si Si O O O O O Si Si Si O O O O O O Si Si Si O O O Si O O O O Si O O O O Si O O O O Si Si O O Si Si O O Si O O O O O Si Si Si Si O O O Si O O O Si O O Hf O O Hf O Hf O O O Hf O Hf O O O O Hf O Hf Hf Hf Hf O O O O O O Hf O O O Hf O Hf O O O O Hf O O Hf Hf O O O Hf O O Hf O Hf O O O Hf Hf O O O Hf Hf O O O O Hf O O Ti O Ti O O Ti O Ti O Ti O Ti O O O O Ti O O O O O Ti O", "tags": "101110011011010001010010011000100001011110010000100011110011111001010101211122122221221112212111211211222111121122221212211221122111221221112221111111111111111111111111", "positions_angstrom": [[7.95, 2.323, 10.131], [5.072, 6.774, 6.468], [3.169, 6.278, 10.607], [9.654, 0.883, 11.665], [10.082, 8.382, 12.121], [7.881, 7.636, 6.131], [1.552, 8.604, 6.473], [6.242, 8.691, 10.78], [3.753, 4.988, 9.784], [4.148, 9.952, 6.306], [6.913, 0.471, 13.656], [2.848, 3.643, 9.98], [2.979, 3.093, 6.375], [3.934, 2.799, 12.2], [3.766, 5.393, 8.198], [9.77, 1.144, 8.563], [4.413, 2.364, 6.607], [5.888, 8.468, 12.338], [8.202, 1.289, 8.966], [5.134, 4.584, 10.594], [1.189, 4.68, 7.957], [5.832, 3.13, 6.299], [1.462, 1.939, 11.361], [2.469, 7.542, 7.338], [9.342, 5.638, 5.41], [9.776, 7.403, 10.913], [2.972, 2.353, 10.989], [9.357, 4.074, 5.856], [6.7, 7.83, 8.322], [0.802, 9.751, 7.337], [0.519, 6.847, 9.996], [0.252, 5.694, 8.818], [4.373, 0.968, 5.758], [9.897, 6.681, 7.818], [2.63, 5.498, 5.875], [8.65, 7.981, 9.952], [3.447, 0.871, 8.76], [7.296, 1.475, 12.466], [0.745, 10.1, 10.068], [9.129, 3.444, 12.103], [9.123, 6.058, 11.738], [7.42, 2.819, 6.579], [1.883, 1.278, 8.577], [4.043, 5.32, 12.862], [0.444, 3.66, 5.769], [4.423, 2.023, 8.195], [1.805, 4.212, 6.5], [0.62, 0.262, 8.576], [5.827, 9.892, 13.137], [3.784, 10.035, 7.898], [9.432, 7.019, 6.278], [6.34, 7.835, 6.745], [1.123, 1.271, 16.416], [10.09, 4.568, 9.846], [7.287, 8.733, 9.567], [2.097, 7.019, 13.053], [8.34, 2.939, 5.17], [7.462, 1.465, 7.512], [2.014, 8.622, 15.481], [3.667, 0.991, 10.354], [4.906, 4.113, 12.175], [9.991, 4.642, 11.469], [3.414, 6.644, 12.182], [3.541, 6.37, 6.923], [8.438, 3.956, 7.255], [7.634, 10.289, 9.318], [2.795, 9.296, 5.601], [8.53, 2.034, 11.63], [5.598, 9.187, 6.181], [1.431, 10.205, 12.656], [0.24, 7.899, 5.734], [0.716, 0.495, 11.455], [7.672, 3.185, 21.698], [2.846, 10.227, 17.648], [6.26, 7.394, 16.572], [6.206, 3.868, 13.037], [7.671, 10.186, 21.699], [3.833, 1.431, 22.196], [3.79, 6.224, 17.698], [1.168, 6.68, 23.291], [7.715, 1.433, 23.656], [10.2, 6.682, 21.897], [10.199, 3.182, 21.899], [8.08, 3.024, 18.781], [2.462, 4.931, 23.667], [1.168, 3.18, 23.291], [2.795, 5.744, 15.29], [4.976, 1.08, 17.177], [9.494, 1.701, 20.022], [7.715, 4.932, 23.654], [6.422, 3.18, 23.285], [3.377, 8.433, 19.986], [9.085, 4.931, 22.183], [0.534, 3.252, 19.794], [5.152, 3.286, 19.692], [9.225, 10.161, 19.222], [0.022, 1.431, 23.711], [0.374, 5.212, 16.164], [9.043, 6.4, 17.96], [5.276, 1.43, 23.716], [6.552, 1.475, 14.907], [4.566, 8.025, 15.89], [1.168, 10.18, 23.291], [0.021, 4.932, 23.713], [2.422, 6.684, 21.709], [6.723, 4.583, 19.261], [2.833, 6.509, 19.444], [9.178, 4.666, 20.058], [0.902, 8.595, 13.614], [10.198, 10.18, 21.9], [2.292, 3.54, 16.605], [3.949, 1.373, 20.067], [4.946, 10.18, 21.904], [6.422, 6.679, 23.284], [2.463, 1.434, 23.668], [5.275, 8.429, 23.716], [3.082, 1.801, 17.367], [9.085, 1.431, 22.184], [0.712, 10.019, 19.084], [2.42, 3.185, 21.708], [7.673, 6.684, 21.698], [7.834, 6.441, 19.539], [7.304, 2.973, 16.823], [2.463, 8.433, 23.665], [3.834, 8.43, 22.194], [4.563, 3.355, 15.29], [6.542, 3.716, 15.013], [5.275, 4.93, 23.716], [7.714, 8.432, 23.653], [1.281, 5.143, 19.292], [2.646, 10.315, 19.64], [0.952, 9.765, 16.854], [0.021, 8.429, 23.713], [4.946, 3.18, 21.904], [8.18, 10.132, 14.165], [6.422, 10.179, 23.286], [9.086, 8.43, 22.183], [8.807, 8.351, 20.038], [8.252, 0.919, 17.933], [6.45, 7.325, 18.49], [4.947, 6.68, 21.902], [3.833, 4.93, 22.195], [2.42, 10.187, 21.709], [3.942, 5.003, 20.152], [4.039, 4.605, 16.416], [8.097, 4.992, 14.428], [2.983, 7.288, 16.272], [0.834, 4.854, 12.339], [10.126, 3.452, 17.939], [6.674, 1.02, 16.839], [10.307, 6.688, 14.147], [8.411, 6.519, 13.728], [6.555, 1.979, 19.411], [1.071, 5.332, 14.139], [8.011, 7.485, 15.426], [8.573, 9.211, 15.696], [9.521, 9.288, 17.398], [4.384, 7.907, 12.361], [1.825, 1.996, 18.999], [6.922, 9.585, 16.526], [0.212, 5.849, 17.803], [1.467, 7.332, 17.798], [0.587, 3.529, 14.465], [10.347, 9.514, 15.102], [5.814, 5.418, 16.046], [6.942, 7.411, 12.986], [0.603, 3.151, 16.201], [4.261, 3.453, 17.945]]}, "run_times": ["melt and quench of 2 cells with the learned potential PET-MAD, 64 runs (168 atoms): 2,288 to 5,323 s each on 4 vCPUs (AMD EPYC, Intel Xeon).", "r²SCAN relaxation, 128 runs (168 atoms): 71 to 881 s each on 16 vCPUs (AMD EPYC, Intel Xeon).", "HSE06 single point, 4 runs (168 atoms): 429 to 846 s each on 16 vCPUs (AMD EPYC, Intel Xeon)."]}